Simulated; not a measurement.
{"formula": "TlMn2In2Cl7", "space_group": "C2/m", "property": "orbital make-up of the electronic states", "method": {"name": "r²SCAN+U+rVV10 (U = 1.7 eV on Mn), with Löwdin's projections of the states", "program": "our DFT code", "known_error": "In our tests on eleven compounds of Cr to Ni, VASP's U, which acts on other orbitals than our DFT code's, gave the d states 1 to 9 points more of the valence edge, in one made the lowest empty state another band's, and moved the d states' centre up by up to 0.4 eV and the anion's p down by up to 0.6 in the five where those were compared, while another choice of orbitals often changes a share by 10 to 60% of itself."}, "notes": ["Our DFT code projects the states on free atoms' orbitals, made orthogonal by Löwdin's method, and our own script averages over energy, so counts and shares are approximate.", "A shell's centre is the mean energy of the middle 80% of its filled states, over all its element's atoms, and its marks are the means around their 10% and 90% points. Its count includes its share of the bonds, so a formally empty shell has one too.", "Energies are from the valence-band top, and states are counted down to −12 eV, or −17 for Tl 6s, Tl 6p, In 5s, In 5p and Cl 3p. A shell may have gaps between its marks, so its centre is a mean and needn't be a level. Weight in a distant band can pull a mark far out, and the centre too.", "The U lowers the filled states of the shell that it acts on and raises the empty ones, so these figures depend on its size.", "The shares of the highest filled and the lowest empty state are means over any states that are degenerate with them. Those within 0.3 eV can differ, since a flatter band nearby can outweigh that state.", "The rest of the states lies in shells that aren't named, such as most elements' outer s, or in no orbital, as between the atoms. Most metals' empty p shells aren't projected on, so their neighbours' counts and shares take in part of that weight.", "These states are calculated without spin–orbit coupling, which would split In 5p and Tl 6p.", "The remaining notes are on the crystal's structure and ground state.", "In our tests on five chlorides and bromides, the gap in r²SCAN with a U was up to 1.5 eV too narrow.", "With spin–orbit coupling a gap in r²SCAN+U+rVV10 is usually too narrow, so it needn't be nearer the real one than the gap without.", "r²SCAN+U+rVV10 can choose the wrong magnetic order, or give one to a crystal that really has none."], "structure": {"cell": {"a": 7.075, "b": 7.049, "c": 13.051, "beta": 101.67}, "sites": [["Tl", "2a", 0, 0, 0], ["Mn", "4i", 0.4229, 0, 0.8021], ["In", "4i", 0.1902, 0, 0.3687], ["Cl", "2b", 0, 0.5, 0], ["Cl", "4i", 0.3711, 0, 0.6086], ["Cl", "8j", 0.181, 0.2521, 0.8091]], "relaxed_in": "r²SCAN+U+rVV10 (U = 1.7 eV on Mn)", "starting_structure": "a calculated one from the Alexandria database"}, "values": {"filled_shells": {"Tl 6s": {"electrons_per_atom": 2.0, "centre_eV": -3.69, "lower_mark_eV": -5.0, "upper_mark_eV": -1.5}, "Tl 6p": {"electrons_per_atom": 0.7, "centre_eV": null, "lower_mark_eV": null, "upper_mark_eV": -1.7}, "Mn 3d": {"electrons_per_atom": 5.2, "centre_eV": -3.04, "lower_mark_eV": -4.6, "upper_mark_eV": -1.0}, "In 5s": {"electrons_per_atom": 1.9, "centre_eV": -1.86, "lower_mark_eV": -4.5, "upper_mark_eV": -0.2}, "In 5p": {"electrons_per_atom": 0.7, "centre_eV": null, "lower_mark_eV": null, "upper_mark_eV": -1.2}, "Cl 3p": {"electrons_per_atom": 5.6, "centre_eV": -2.62, "lower_mark_eV": -4.6, "upper_mark_eV": -1.1}}, "shares_within_0.3_eV_of_the_valence_band_top_percent": {"Cl 3p": 45, "In 5s": 41, "Mn 3d": 9, "In 5p": 3, "the rest": 2}, "shares_within_0.3_eV_of_the_conduction_band_bottom_percent": {"In 5p": 63, "Tl 6p": 15, "Mn 3d": 7, "Cl 3p": 4, "In 5s": 2, "the rest": 9}, "shares_of_the_highest_filled_state_percent": {"In 5s": 46, "Cl 3p": 44, "Mn 3d": 5, "In 5p": 3, "the rest": 1}, "shares_of_the_lowest_empty_state_percent": {"In 5p": 65, "Tl 6p": 20, "Cl 3p": 3, "In 5s": 1, "Mn 3d": 1, "the rest": 10}}, "ground_state": {"method": "r²SCAN+U+rVV10", "program": "our DFT code", "energy_above_hull_meV_per_atom": 30, "magnetic_order": "antiferromagnetic"}, "notes_on_the_results": {"notes": ["Part of Tl 6p lies far down, among the s bands, which pull its lower mark down to −15.2 eV, and can pull its centre too, which comes out at −5.46 eV, so neither is given as a value.", "Part of In 5p lies far down, among the s bands, which pull its lower mark down to −14.9 eV, and can pull its centre too, which comes out at −4.79 eV, so neither is given as a value."]}, "run_times": {"this_property": ["Our DFT code, r²SCAN+U+rVV10 single point with density of states (24 atoms, 4×4×4 k-mesh, 8×8×8 k-mesh for the density of states, spin-polarised): 5.2 min on 16 vCPUs (AMD EPYC)."]}}